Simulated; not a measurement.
{"formula": "Li2AuNpO6", "space_group": "C2/m", "property": "spin–orbit splittings at the band edges", "method": {"name": "r²SCAN with spin–orbit coupling", "program": "dft", "known_error": "In our tests on 11 semiconductors with no atom heavier than tellurium, r²SCAN's split-off energies were typically 5% under the measured ones (in Carrier and Wei, arXiv:cond-mat/0403409), while its gaps are usually too narrow, and its spin splittings have had only one test against measurement (Sakano et al., arXiv:1205.3005)."}, "notes": ["The bands, and so the gap, were made self-consistent with spin–orbit coupling, with no atom moved.", "The crystal has an inversion, which with time reversal keeps every level twofold, so no band's spins are split.", "Coordinates of k are in the reciprocal axes of the conventional cell.", "The remaining notes are on the crystal's structure and ground state.", "Where empty 5f levels set the gap, that in r²SCAN can be far narrower than a hybrid functional's, and we haven't tested it against measurement.", "With spin–orbit coupling a gap in r²SCAN is usually too narrow, so it needn't be nearer the real one than the gap without."], "values": {"r²SCAN_gap_without_the_coupling_eV": 0.73, "r²SCAN_gap_with_the_coupling_eV": 0.61, "valence_top_at": "zone-boundary point k = (0.5, 0.5, 0)", "conduction_bottom_at": "near k = (0.19, 0, −0.5)", "valence_spin_splitting_meV": 0, "valence_spin_splitting_coefficient_α_eV_Å": 0, "conduction_spin_splitting_meV": 0, "conduction_spin_splitting_coefficient_α_eV_Å": 0}, "structure": {"cell": {"a": 10.044, "b": 5.486, "c": 4.953, "beta": 112.61}, "sites": [["Li", "4i", 0.2593, 0, 0.8696], ["Au", "2a", 0, 0, 0], ["Np", "2d", 0, 0.5, 0.5], ["O", "4i", 0.332, 0, 0.5552], ["O", "8j", 0.0979, 0.2411, 0.8418]], "relaxed_in": "r²SCAN", "starting_structure": "a calculated one from the Alexandria database"}, "ground_state": {"method": "r²SCAN", "program": "dft", "energy_above_hull_meV_per_atom": 28, "magnetic_order": "none"}, "notes_on_the_results": {"notes": ["Without the coupling, neither edge is a threefold level that lies clear of the other bands, so no split-off energy is given."]}, "run_times": {"this_property": ["r²SCAN+SOC single point with band energies (10 atoms, 135 k-points, with a search for the band edges over many further k-points): 2.0 min on 16 vCPUs (Intel Xeon)."]}}